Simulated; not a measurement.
{"formula": "Cs3NpO4(OH)2·3H2O", "space_group": "C2/c", "property": "elastic stiffness", "method": {"name": "r²SCAN, from the stresses under strains of about 1% with the atoms relaxed, at 0 K", "program": "dft", "known_error": "In our tests of r²SCAN on semiconductors and insulators without moments, the bulk modulus was typically 6% from the measured one (167 crystals), and the shear modulus 4%, mostly too high (57)."}, "notes": ["The constants are the independent ones, in Voigt's notation, with x along a and y in the plane of a and b.", "The first three moduli are a polycrystal's, as Hill's means of Reuss's and Voigt's bounds, and they give the sound speeds and the Debye temperature. The hydrostatic bulk modulus is a single crystal's, in the limit of zero pressure. The minimum conductivity is Cahill's estimate of what vibrations alone would carry in the same solid fully disordered, at high temperature, and isn't the crystal's.", "An elastically stable crystal can still have unstable vibrations.", "The values leave out spin–orbit coupling.", "The remaining notes are on the crystal's structure and ground state.", "Where empty 5f levels set the gap, that in r²SCAN can be far narrower than a hybrid functional's, and we haven't tested it against measurement.", "With spin–orbit coupling a gap in r²SCAN is usually too narrow, so it needn't be nearer the real one than the gap without."], "structure": {"cell": {"a": 12.582, "b": 11.5, "c": 8.035, "beta": 92.24}, "sites": [["Cs", "4e", 0, 0.0633, 0.25], ["Cs", "8f", 0.1993, 0.4089, 0.4539], ["Np", "4c", 0.25, 0.25, 0], ["O", "4e", 0, 0.5193, 0.25], ["O", "8f", 0.0715, 0.1839, 0.5817], ["O", "8f", 0.0784, 0.3436, 0.9929], ["O", "8f", 0.186, 0.1238, 0.8817], ["O", "8f", 0.2215, 0.1797, 0.2037], ["H", "8f", 0.0139, 0.2424, 0.5647], ["H", "8f", 0.0303, 0.4275, 0.838], ["H", "8f", 0.0592, 0.385, 0.0921], ["H", "8f", 0.097, 0.186, 0.6975]], "relaxed_in": "r²SCAN", "starting_structure": "a calculated one from the Materials Project"}, "values": {"bulk_modulus_GPa": 25.5, "shear_modulus_GPa": 11.3, "young_modulus_GPa": 29.6, "poisson_ratio": 0.31, "elastically_stable": true, "elastic_constants_GPa": {"C11": 45.3, "C12": 18.9, "C13": 15.5, "C22": 40.3, "C23": 17.0, "C33": 47.5, "C44": 9.3, "C55": 11.1, "C66": 11.8, "C15": 4.5, "C25": -0.3, "C35": 7.3, "C46": 1.8}, "density_g_per_cm3": 4.5, "hydrostatic_bulk_modulus_GPa": 24.8, "bulk_modulus_bounds_GPa": [24.8, 26.2], "shear_modulus_bounds_GPa": [10.8, 11.9], "universal_anisotropy_index": 0.56, "bulk_over_shear_modulus": 2.25, "young_moduli_along_x_y_z_GPa": [33.9, 28.5, 34.8], "linear_compressibilities_along_x_y_z_per_TPa": [13.4, 12.3, 14.5], "longitudinal_sound_speed_km_per_s": 3.0, "transverse_sound_speed_km_per_s": 1.59, "mean_sound_speed_km_per_s": 1.77, "debye_temperature_K": 220, "minimum_lattice_thermal_conductivity_W_per_m_K": 0.6}, "ground_state": {"method": "r²SCAN", "program": "dft", "energy_above_hull_meV_per_atom": 0, "magnetic_order": "none"}, "run_times": {"this_property": ["r²SCAN relaxation in a fixed cell for the elastic constants, 9 runs (42 atoms, 32 k-points): from 53 s (4 steps) to 2.9 min (9 steps) on 16 vCPUs (AMD EPYC), summing to 18 min."]}}